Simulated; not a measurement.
{"formula": "BaPt2In3", "space_group": "C2/m", "property": "Bader charges", "method": {"name": "r²SCAN, with Bader's analysis of the density", "program": "our DFT code", "known_error": "In our tests on over 100 crystals, our DFT code's and VASP's mean charges of an element differed by 0.01 e in the median, and by about 0.3 e at most, in perchlorates, where our DFT code's match a calculation with all the electrons."}, "notes": ["Sites are numbered by element in the order of the structure's list, and are given only where an element's atoms differ by 0.05 e or more.", "A Bader charge is not an oxidation state: in a salt it's usually smaller, and in an alloy it also counts how the atoms share the space.", "Our own script averages the atoms' charges, and gives any maximum of the density on a bond between two like atoms of a non-metal or metalloid to those atoms.", "Electrons between the atoms, as in an electride, count as an atom's unless the density has a maximum there.", "The values leave out spin–orbit coupling."], "values": {"mean_charges_e": {"Ba": 1.29, "Pt": -1.28, "In": 0.42}, "charges_of_unlike_sites_e": {"Pt1": -1.32, "Pt2": -1.29, "Pt3": -1.23, "In1": 0.27, "In2": 0.43, "In3": 0.49, "In4": 0.43, "In5": 0.42}, "mean_basin_volumes_Å3": {"Ba": 26.1, "Pt": 27.6, "In": 20.9}}, "structure": {"cell": {"a": 17.918, "b": 4.546, "c": 11.235, "beta": 108.95}, "sites": [["Ba", "2a", 0, 0, 0], ["Ba", "4i", 0.1593, 0, 0.7083], ["Pt", "4i", 0.1982, 0, 0.1279], ["Pt", "4i", 0.3636, 0, 0.5576], ["Pt", "4i", 0.4768, 0, 0.2234], ["In", "2d", 0, 0.5, 0.5], ["In", "4i", 0.043, 0, 0.3517], ["In", "4i", 0.2179, 0, 0.3924], ["In", "4i", 0.3289, 0, 0.0389], ["In", "4i", 0.3699, 0, 0.7997]], "relaxed_in": "r²SCAN", "starting_structure": "a calculated one from the Alexandria database"}, "ground_state": {"method": "r²SCAN", "program": "our DFT code", "energy_above_hull_meV_per_atom": 47, "magnetic_order": "none"}, "run_times": {"this_property": ["Our DFT code, r²SCAN single point with Bader charges (18 atoms, 225 k-points): 28 s on 16 vCPUs (AMD EPYC)."]}}